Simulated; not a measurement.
{"formula": "SrB2H6", "space_group": "R3m", "property": "relaxed structure and formation energy", "method": {"name": "r²SCAN+rVV10", "program": "dft", "known_error": "On layered crystals in our tests, it missed measured formation enthalpies by 0.08 eV per atom and volumes by 1.9% on average. Its competing phases and elements may have used any of our builds. Put on one zero, their energies agreed within 0.13 meV per atom in nine of ten, but about one magnetic run in fifty ended in another state."}, "notes": ["A learned potential took the relaxation's first steps, and DFT finished it. No distortion of lower symmetry was looked for, except any that an order of spins or orbitals brings, so the crystal may be unstable against one.", "The hull is built from a list of measured and predicted phases of these elements, in the same method. Most of those were relaxed by a learned potential and then loosely by DFT, which in a few left the potential's cell as it was.", "The formation energy leaves out zero-point energy, which matters with so much hydrogen.", "A label such as B1 counts that element's sites, in the structure's order.", "Our list of phases has no other structure of this formula, so none was compared.", "The gap in r²SCAN+rVV10 is typically 20 to 30% too narrow, by our tests."], "structure": {"cell": {"a": 4.542, "c": 15.353}, "sites": [["Sr", "3a", 0, 0, 0], ["B", "3a", 0, 0, 0.2723], ["B", "3a", 0, 0, 0.3905], ["H", "9b", 0.1439, 0.8561, 0.241], ["H", "9b", 0.1437, 0.8563, 0.4222]], "relaxed_in": "r²SCAN+rVV10", "before_relaxation": {"source": "a calculated one from the Open Quantum Materials Database", "space_group": "R3m", "cell": {"a": 4.517, "c": 15.659}, "sites": [["Sr", "3a", 0, 0, 0], ["B", "3a", 0, 0, 0.2741], ["B", "3a", 0, 0, 0.39], ["H", "9b", 0.145, 0.855, 0.2432], ["H", "9b", 0.145, 0.855, 0.4212]]}}, "values": {"formation_energy_eV_per_atom": -0.427, "energy_above_hull_meV_per_atom": 27, "cohesive_energy_eV_per_atom": 3.6, "band_gap_eV": 4.83, "gap_is_direct": false, "least_direct_gap_eV": 4.86, "density_g_per_cm3": 2.09, "volume_Å3_per_atom": 10.16, "magnetic_order": "none", "dimensions_of_bonding": 2, "is_polar": true, "nearest_neighbours_Å": {"B–H": 1.23, "Sr–H": 2.66}, "neighbours": {"Sr": "12 H (6 at 2.66 and 6 at 2.68 Å)", "B1": "3 H at 1.23 Å and 1 B at 1.81 Å", "B2": "3 H at 1.23 Å and 1 B at 1.81 Å", "H1": "1 B at 1.23 Å and 2 Sr at 2.68 Å", "H2": "1 B at 1.23 Å and 2 Sr at 2.66 Å"}, "shortest_distances_of_other_pairs_Å": {"Sr–B": 2.77}, "lowest_mixture_of_other_formulas": [{"formula": "Sr(BH4)2", "space_group": "Fdd2", "share_of_atoms": 0.856, "formation_energy_eV_per_atom": -0.429, "structure_is_by_analogy": true}, {"formula": "SrB6", "space_group": "Pm-3m", "share_of_atoms": 0.078, "formation_energy_eV_per_atom": -0.531, "structure_is_from": "the Materials Project"}, {"formula": "SrH2", "space_group": "Pnma", "share_of_atoms": 0.067, "formation_energy_eV_per_atom": -0.687, "structure_is_from": "the Materials Project"}], "energy_above_that_mixture_meV_per_atom": 27}, "notes_on_the_results": {"notes": ["Through its 12 H, Sr shares edges with 6 Sr and 6 B. Through its 3 H, each B shares edges with 3 Sr.", "The strongest bonds, judged by their lengths, form layers, and the shortest contact between those is H–H at 2.70 Å.", "The formation energy is relative to fcc Sr (ferromagnetic in r²SCAN+rVV10, unlike the real metal; the moments lower that metal by about 8 meV per Sr atom), α-rhombohedral B and H₂ molecules.", "The relaxed crystal is itself among the listed phases, one from OQMD.", "No moments survive from a start with parallel spins.", "The band gap is indirect, from the zone-boundary point k = (0, 0.5, 1) to a point near k = (0.2, 0.4, 1). At their nearest, the two edges' k-points lie 0.28 Å⁻¹ apart. The least direct gap lies at a point near k = (0.07, 0.47, 1). Here k is in the reciprocal axes of the conventional cell."]}, "run_times": {"relaxation_and_ground_state": ["The learned potential PET-MAD, first guess at the structure, which DFT may not use (9 atoms): 14 s on 4 vCPUs (Intel Xeon).", "r²SCAN+rVV10 single point (9 atoms, 108 k-points, spin-polarised): 9 s on 4 vCPUs (Intel Xeon).", "r²SCAN+rVV10 relaxation (9 atoms, 108 k-points, 9 steps): 9 s on 4 vCPUs (Intel Xeon).", "r²SCAN+rVV10 relaxation (9 atoms, 448 k-points, 2 steps): 4 s on 16 vCPUs (AMD EPYC).", "r²SCAN+rVV10 single point with band energies, 2 runs (9 atoms, 100 k-points): 7 s (bands at 34 k-points) and 9 s (bands at 91 k-points) on 4 vCPUs (Intel Xeon).", "Together these used 4.3 vCPU-minutes."]}}